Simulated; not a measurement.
{"formula": "Y4Co4Ga", "space_group": "C2/m", "property": "electron–phonon coupling and superconductivity", "method": {"name": "An attempt at harmonic phonons and their coupling to the electrons by linear response in r²SCAN, without spin–orbit coupling, and then at the isotropic Eliashberg equations, with an assumed μ* of 0.13, the conventional value (arXiv:cond-mat/9604124), which we take at the phonons' root mean square energy", "program": "dft", "known_error": "In our tests on 39 superconductors it gave 0.3 to 5.5 times the measured transition temperature, and typically 1.3 times, on 20 its λ was typically 1.5 times the value inferred from experiment, and a few metals that hardly superconduct, or don't, got transitions of up to 12 K."}, "notes": ["The DFT code relaxed the crystal again in r²SCAN, where its volume is 3.6% smaller, its cell's proportions change by 7% and its atoms move by up to 0.16 Å. Linear response gave its harmonic phonons and their coupling to the electrons, on a mesh that stands for a supercell 13 Å wide. The electrons' smearing of 0.4 eV, with which the phonons were calculated, can hide a weak charge-density wave. For the sums over the Fermi surface, the phonons and their coupling were interpolated onto a much denser mesh.", "Spin fluctuations are left out, and if they are strong here they would lower the transition, or remove it.", "The remaining notes are on the crystal's structure and ground state.", "r²SCAN puts the magnetic metals Cr, Fe and Co too low in energy beside many of their compounds, so one that has been made can seem unstable, most of all where that element is among its competing phases.", "r²SCAN can give a metal moments that are too large, or that the real one lacks, and can choose the wrong order."], "caution": "Some of these results are doubtful; see the notes after them.", "values": {"electron_phonon_coupling_lambda": null, "superconducting_temperature_K": null}, "structure": {"cell": {"a": 10.228, "b": 4.234, "c": 8.598, "beta": 108.3}, "sites": [["Y", "4i", 0.112, 0, 0.3807], ["Y", "4i", 0.2319, 0, 0.8366], ["Co", "4i", 0.4211, 0, 0.3746], ["Co", "4i", 0.4689, 0, 0.131], ["Ga", "2a", 0, 0, 0]], "relaxed_in": "r²SCAN", "starting_structure": "a calculated one from the Materials Project"}, "ground_state": {"method": "r²SCAN", "program": "dft", "energy_above_hull_meV_per_atom": 56, "magnetic_order": "ferromagnetic", "kind_of_order_is_decided_in_this_method": false}, "notes_on_the_results": {"notes": ["No value is given. The ground state has moments, which a run in PBEsol didn't keep, and this calculation is of the crystal without them.", "The run's numbers follow all the same. They may be far off.", "Coupling: λ = 0.64, with 0.98 states per eV per atom at r²SCAN's Fermi level. The phonons that couple have a logarithmic mean of 15.4 meV and a root mean square of 18.2 meV, so λ⟨ω²⟩ = 214 meV². That product goes inversely as the mass of the atoms that move, so it weighs light atoms most, and compares the strength of scattering only between crystals of like masses. The highest phonon is 29.3 meV.", "Phonons under 16.1 meV give half of λ. By wavevector, the 27% of the zone that couples most strongly gives half. The three lowest of the 27 branches give 14%. By the atoms that move, Y gives 0.26, Co gives 0.33 and Ga gives 0.05.", "Transition: the isotropic Eliashberg equations give 3.3 K with an assumed repulsion of μ* = 0.13 at the phonons' root mean square energy, 4.7 K with 0.10 and 2.2 K with 0.16. McMillan's formula gives 3.7 K, and Allen and Dynes's 3.8 K.", "The anisotropic equations, which let the gap vary over the Fermi surface as it can in a clean crystal, and follow the density of states away from the Fermi level, give 3.5 K. At a quarter of that temperature, the middle 90% of the states at the Fermi level have gaps of 0.43 to 0.61 meV, a spread of 34% of their mean.", "The coupling makes the electrons 1 + λ = 1.64 times as heavy, and with that their heat capacity over the temperature is γ = 34.09 mJ/(mol K²) per formula unit. The bands alone give a plasma energy of E = 2.1 eV and a Fermi speed of v = 0.18 × 10⁶ m/s, in the mean over directions. Without defects, the London penetration depth is then ħc√(1 + λ)/E = 119 nm. Mitrović's fit gives a superconducting gap of Δ = 0.515 meV for the isotropic transition, and so a coherence length of ħv/(πΔ(1 + λ)) = 45.1 nm.", "With an eighth of the points on the mesh for the Fermi surface, λ comes out within 1%, and the transition within 0.1 K. The density of states on the mesh for the Fermi surface is 5% above the converged one, so λ is probably about as much too high. The figure that is given for the states at the Fermi level is the converged one, and not the mesh's. The phonons' own mesh wasn't refined. The phonons were calculated directly at none of the wavevectors that would double the primitive cell, so an instability there could be missed.", "The remaining notes are on the crystal's structure and ground state.", "The magnetic order is undecided, since the lowest states are too close to rank with confidence."]}, "run_times": {"this_property": ["r²SCAN single point (9 atoms, 60 k-points): 8 s on 4 vCPUs (AMD EPYC).", "r²SCAN single point (9 atoms, 576 k-points): 13 s on 16 vCPUs (AMD EPYC).", "r²SCAN relaxation (9 atoms, 240 k-points, 8 steps): 16 s on 16 vCPUs (AMD EPYC).", "r²SCAN DFPT electron–phonon coupling with its ground state, Boltzmann resistivity and Eliashberg equations (9 atoms, 405 k-points, 15-point q-mesh, 3,240-point fine k- and q-mesh): 2.7 h on 60 vCPUs (Intel Xeon).", "Together these used 160 vCPU-hours."]}}